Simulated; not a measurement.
{"formula": "CuBSe2", "space_group": "I-42d", "property": "point defect", "of": {"defect": "Se on B's site"}, "method": {"name": "HSE06 supercell at one k-point, with the atoms held where r²SCAN left them after a search in PBEsol, and corrected for its size", "program": "VASP 6.6.1, with our DFT code for the band gap and the permittivities, our DFT code for the step to the valence-band top, our DFT code for the search for higher spins, and pydefect 0.10.1 for the correction", "known_error": "This sort of defect wasn't checked systematically, but donors' levels deeper than 0.1 eV were 0.3 eV from measured ones on average, and anion vacancies' 0.5 eV. Any check of this hybrid's levels against measurement, here or in the notes, used r²SCAN's step from the supercell's highest filled level to the valence-band top. None was repeated with the hybrid's own step, which is used here. That step is calculated in our DFT code, and is taken to be the same in VASP."}, "notes": ["Only the nearest neighbours are listed, so longer bonds may be left out.", "The remaining notes are on the crystal's structure and ground state.", "r²SCAN puts Cu's and Ag's filled d levels too high, so such a compound's gap is typically 0.6 to 1.1 eV too narrow, and can close."], "caution": "Some of these results are doubtful; see the notes after them.", "structure": {"cell": {"a": 5.287, "c": 9.67}, "sites": [["Cu", "4a", 0, 0, 0], ["B", "4b", 0, 0, 0.5], ["Se", "8d", 0.2963, 0.25, 0.125]], "relaxed_in": "r²SCAN", "starting_structure": "a calculated one from the Materials Project"}, "values": {"host_band_gap_eV": 2.39, "stable_charges": [1, 0, -1, -2, -3], "transition_levels": [{"charges": "+1/0", "above_valence_band_eV": 0.13, "below_conduction_band_eV": 2.27}, {"charges": "0/-1", "above_valence_band_eV": 0.92, "below_conduction_band_eV": 1.47}, {"charges": "-1/-2", "above_valence_band_eV": 1.51, "below_conduction_band_eV": 0.88}, {"charges": "-2/-3", "above_valence_band_eV": 1.98, "below_conduction_band_eV": 0.41}]}, "ground_state": {"method": "r²SCAN", "program": "our DFT code", "energy_above_hull_meV_per_atom": 42, "magnetic_order": "none"}, "notes_on_the_results": {"notes": ["Charges from +3 to −3 were calculated, in a supercell of 48 atoms whose images lie 9.7 Å apart. There, at one mean-value k-point, away from Γ, VASP relaxed 28 defect structures with PBEsol, and then, with r²SCAN, the best at each charge that the defect held. A relaxation stops, often at its first step in the second functional, once it is predicted to gain under 4 meV more in the first or 8 meV in the second, and that gain is counted. One that runs out of steps may have up to 50 meV left. The size correction (after Kumagai and Oba) uses a static permittivity of 9.9.", "VASP then ran HSE06 on five of the defect's structures and on the perfect cell, with the atoms held. Those are the states that were stable in r²SCAN or might become so, and the hybrid hasn't tested any other charge. The valence-band top is the perfect cell's highest level, moved by HSE06's own step from its k-point to the true top, and the gap of 2.4 eV is HSE06's by our DFT code. The step from the perfect cell's highest filled level to the valence-band top is 0.47 eV, by two HSE06 runs in our DFT code on r²SCAN's structures: the perfect supercell at its one k-point, and the crystal's own cell on a k-mesh. Having only one k-point shifts that level, usually downwards through the exact exchange, and counting the step from it cancels that error.", "As the Fermi level rises through the gap, the defect's charge goes from +1 to 0, then −1, then −2, then −3. (+1/0) lies 0.13 eV above the valence-band top and 2.27 eV below the conduction-band bottom. (0/−1) lies 0.92 eV above the valence-band top and 1.47 eV below the conduction-band bottom. (−1/−2) lies 1.51 eV above the valence-band top and 0.88 eV below the conduction-band bottom. (−2/−3) lies 1.98 eV above the valence-band top and 0.41 eV below the conduction-band bottom.", "Counting from the valence-band top, the study from r²SCAN's energies, in the same gap, has (+1/0) at 0.48 eV; (0/−1) at 1.10 eV; (−1/−2) at 1.56 eV; (−2/−3) at 2.12 eV.", "At a charge of +1, it has 3 Se at 2.41 to 2.52 Å and 2 Cu at 2.57 to 2.66 Å, where B had 4 Se at 2.09 Å, and lies 1.3 Å off the site. At a charge of 0, with one unpaired electron and 43% of the atoms' spin on two Se, it has 3 Se at 2.47 to 2.51 Å and 2 Cu at 2.68 to 2.88 Å, where B had 4 Se at 2.09 Å, and lies 1.1 Å off the site. At a charge of −1, it has 3 Se at 2.42 to 2.60 Å and 1 Cu at 2.47 Å, where B had 4 Se at 2.09 Å, and lies 1.0 Å off the site, and one Se atom has moved 1.0 Å away from the defect's site. At a charge of −2, with one unpaired electron and 51% of the atoms' spin on one Se and one Cu, it has 2 Se at 2.35 to 2.63 Å and 2 Cu at 2.44 to 2.53 Å, where B had 4 Se at 2.09 Å, and lies 1.3 Å off the site, and one Se atom has moved 1.2 Å away from the defect's site. At a charge of −3, it has 2 Se at 2.36 to 2.65 Å and 2 Cu at 2.43 to 2.46 Å, where B had 4 Se at 2.09 Å, and lies 1.4 Å off the site, and one Se atom has moved 1.3 Å away from the defect's site.", "Where a closed shell's last filled and first empty orbitals lay close in energy and were at least partly localised, our DFT code relaxed it in r²SCAN both without spin and as a triplet. For the charge of +1, where they lay 0.39 eV apart, the triplet lies 0.82 eV higher than the closed shell once the spread carriers have moved with the band edges (0.24 eV higher before). Our DFT code then ran HSE06 on both spins, each held at its own structure in r²SCAN. In HSE06 the triplet at +1 is 0.30 eV higher than the closed shell. At the closed shell's structure instead, the triplet lies 0.47 eV higher than the closed shell. No state with opposed spins and no net moment was sought.", "Not every starting structure settled in the search for a distortion that traps a hole at a charge of −1, so a lower state at a charge of 0 may have been missed."]}, "run_times": {"this_property": ["Our DFT code, r²SCAN single point (8 atoms, 75 k-points): 4 s on 4 vCPUs (AMD EPYC).", "Our DFT code, HSE06 single point with band energies (8 atoms, 75 k-points, bands at 2 k-points): 17 s on 16 vCPUs (AMD EPYC).", "Our DFT code, r²SCAN single point with band energies (8 atoms, 147 k-points, bands at 4 k-points): 13 s on 4 vCPUs (AMD EPYC).", "Our DFT code, r²SCAN DFPT Γ-point phonons, permittivity and Born charges with their ground state (8 atoms, 5×5×5 k-mesh, 5×5×5 k-mesh for the density and further k-points of its own for the field's response): 31 s on 16 vCPUs (Intel Xeon).", "pydefect, finite-size charge corrections, 38 runs: 2 to 3 s each on 4 vCPUs, summing to 82 s.", "Our DFT code, r²SCAN relaxation of a supercell's atoms, to compare its spins, 2 runs (48 atoms, 1 k-point): 49 s (3 steps) and 2.4 min (spin-polarised, 4 steps) on 4 vCPUs (Intel Xeon).", "Our DFT code, HSE06 single point of a supercell, to compare its spins, 3 runs (48 atoms, 1 k-point): from 2.5 min to 5.7 min (spin-polarised) on 4 vCPUs (Intel Xeon), summing to 13 min.", "Our DFT code, HSE06 single point of the perfect supercell for the step to the valence-band top (48 atoms, 1 k-point): 12 s on 16 vCPUs (Intel Xeon).", "Our DFT code, HSE06 single point with band edges for the step to the valence-band top (8 atoms, 180 k-points): 16 s on 16 vCPUs (Intel Xeon).", "Its runs, timed or not, include those on the perfect crystal, and the semilocal search for the defect's structures."]}}